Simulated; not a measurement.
{"formula": "Rb2LiTlTe2", "space_group": "Ibam", "property": "electric field gradients and quadrupole couplings", "method": {"name": "r²SCAN+rVV10", "program": "dft", "known_error": "In our tests on 74 crystals, 83 quadrupole couplings of various elements lay typically 10% from the measured ones, and within 25% four times in five, though small ones can be far off."}, "notes": ["The gradients are for atoms at rest. Vzz is the tensor's principal value of largest size. A coupling is the size of eQVzz/h, for the isotope's tabulated quadrupole moment Q (Stone, IAEA, INDC(NDS)-0833, 2021).", "Spin–orbit coupling is left out, which can move the gradients at and beside Tl and Te. In our tests it moved some heavy elements' by next to nothing, and Bi's in Bi₂Se₃ by over half.", "We haven't compared a gradient at Tl with measurement, so the known error doesn't cover it.", "The remaining notes are on the crystal's structure and ground state.", "The gap in r²SCAN+rVV10 is typically 20 to 30% too narrow, by our tests.", "With spin–orbit coupling a gap in r²SCAN+rVV10 is usually too narrow, so it needn't be nearer the real one than the gap without."], "structure": {"cell": {"a": 7.486, "b": 16.228, "c": 7.209}, "sites": [["Rb", "8j", 0.2329, 0.3325, 0], ["Li", "4a", 0, 0, 0.25], ["Tl", "4b", 0.5, 0, 0.25], ["Te", "8j", 0.2046, 0.1073, 0]], "relaxed_in": "r²SCAN+rVV10", "starting_structure": "a calculated one from the Alexandria database"}, "values": {"sites": {"Rb": {"Vzz_1e21_V_per_m2": 1.78, "asymmetry": 0.14, "isotope": "87Rb", "quadrupole_coupling_size_MHz": 5.74, "highest_NQR_line_MHz": 2.88}, "Li": {"Vzz_1e21_V_per_m2": 0.035, "asymmetry": 0.47, "Vzz_axis": "along a", "isotope": "7Li", "quadrupole_coupling_size_MHz": 0.034, "highest_NQR_line_MHz": 0.018}, "Tl": {"Vzz_1e21_V_per_m2": -7.06, "asymmetry": 0.26}, "Te": {"Vzz_1e21_V_per_m2": 4.87, "asymmetry": 0.32}}}, "ground_state": {"method": "r²SCAN+rVV10", "program": "dft", "energy_above_hull_meV_per_atom": 46, "magnetic_order": "none"}, "run_times": {"this_property": ["r²SCAN+rVV10 single point with electric field gradients (12 atoms, 96 k-points): 48 s on 4 vCPUs (Intel Xeon)."]}}